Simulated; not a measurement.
{"material": "amorphous SiO₂/largely crystalline HfO₂ with an oxide layer of 50% P and 50% Tc", "family": "dipole layers between amorphous silica and largely crystalline hafnia", "design": {"dopant": "P", "codopant": "Tc", "share": 50}, "added_cations_1e14_per_cm2": {"P": 3.63, "Tc": 3.63}, "method": "Learned potentials made this structure. NEP89 quenched the two films, and PET-MAD relaxed them, and then, with every mass set to 25 u, melted the middle of the stack at 5000 K, held it at 3200 K for 4.5 ps, cooled it to 1400 K in 9 ps and then to 100 K, and relaxed it. r²SCAN at 500 eV (PAW, Γ point, dipole correction) then relaxed it for up to 12 steps, towards 0.12 eV/Å. Atoms tagged 0 stayed where the potentials put them, and those tagged 2 moved as one body. The undoped stacks' and crystalline oxides' values were calculated beforehand in the DFT code, with the same PAW files. A threshold shift is the vacuum step of a blank, which is the same stack with a layer of HfO₂, less this stack's. In trials with P alone, no chain of bonds joined the silica to the hafnia in 3 of 16 cells. The shift of such a cell is that of two separate faces with the oxide between them, and not of a bonded gate stack. In trials with Tc alone, no chain of bonds joined the silica to the hafnia in 8 of 11 cells. The shift of such a cell is that of two separate faces with the oxide between them, and not of a bonded gate stack.", "check_against_measurements": "This method missed its check: for six elements, differences between mean shifts were 0.32 V off, where 0.25 was allowed and predicting no change gives 0.44. That supports a large change's direction, and not its size. The other quantities are unchecked. No measured shift was compared for P. No measured shift was compared for Tc.", "limits": "There is no silicon channel, gate metal or fixed charge, and the layer was put at the interface by hand. The potentials have no explicit long-range electrostatics. PET-MAD's energies favour large dipoles more than r²SCAN's do, so it probably exaggerates differences between layers. The slab's free faces can set its gap. The melt's height is fixed by an assumed volume for each oxide, which the added thickness mostly repeats.", "note": "This is one small glass. Its step scatters from glass to glass by 0.6 to 1.2 V, depending on the layer, so only the mean of many is a prediction. A state's shares are as the DFT code divides it among the atoms, and another division would give other shares.", "zero_of_the_shifts": "The blank only adds HfO₂ to HfO₂, which should shift nothing, yet its vacuum step lies 0.26 ± 0.05 V from that of the stack with no layer, for an unknown cause. So the zero of these shifts is unsure by about that much, and those from the blank were mostly more negative than the measured ones.", "left_out_of_the_mean_because": "the gap was under 0.2 eV", "r2SCAN": {"vacuum_step_hafnia_less_silica_eV": -2.951, "slab_gap_eV": 0.028, "highest_filled_state_shares": {"O": 0.95, "Si": 0.05, "Hf": 0.0, "Tc": 0.0, "P": 0.0}, "lowest_empty_state_shares": {"O": 0.48, "Si": 0.0, "Hf": 0.04, "Tc": 0.48, "P": 0.0}, "threshold_shift_V": 2.184, "largest_force_left_eV_per_angstrom": 1.495, "dopants": {"P": {"effective_coordination_number": 3.57, "oxygen_bond_angstrom": 1.525, "share_of_its_oxygens_on_Si": 0.07, "share_of_its_oxygens_on_Hf": 0.5}, "Tc": {"effective_coordination_number": 3.88, "oxygen_bond_angstrom": 1.72, "share_of_its_oxygens_on_Si": 0.0, "share_of_its_oxygens_on_Hf": 0.62}}, "Si_O_Si_bridges": 48, "oxygens_on_one_Si": 1, "O_O_bonds": 0}, "structure_from_the_learned_potentials": {"cell_angstrom": [10.5, 10.5, 32.0], "elements": "O Si Si O O Si Si O O Si O O O O O O Si Si O O O O O Si O O O O O Si O O Si Si Si O O O O O Si O Si O O Si O Si O O O O O O Si Si Si O Si O Si O O O O O Si Si Si O O O O O Hf O O O O O Hf O Hf O Hf O O O O Hf O O O O O Hf O Hf Hf O Hf O O Hf Hf O O O O Hf O O Hf O O Hf Hf O Hf Hf O Hf Hf O O O Hf O O O O Hf O Hf O O Hf Hf O O O O O O O O O O O O Tc Tc O Tc P O O O Tc O O O O P O O O O O P O P O O O O", "tags": "10001001011011011111001100001111101001110010110010011001110010110010011122221221212122121122222112222121121211221221121211111121211221122211111111111111111111111111111111111111", "positions_angstrom": [[0.928, 3.607, 10.96], [0.858, 0.258, 6.849], [0.683, 7.931, 6.501], [0.767, 7.976, 8.131], [7.007, 2.803, 12.887], [5.648, 7.048, 6.756], [1.409, 3.101, 6.914], [2.058, 6.183, 10.816], [6.904, 7.275, 5.703], [2.864, 1.506, 12.396], [0.41, 9.411, 12.242], [8.52, 2.298, 8.376], [4.312, 2.112, 12.934], [5.984, 0.297, 12.228], [2.857, 6.079, 8.221], [2.678, 10.447, 12.691], [2.357, 6.204, 12.44], [5.843, 1.67, 13.09], [8.982, 7.587, 11.596], [1.997, 8.948, 10.361], [10.346, 3.455, 6.656], [1.143, 9.414, 5.967], [3.991, 6.047, 12.578], [9.592, 9.099, 11.403], [4.306, 6.373, 6.1], [8.108, 4.556, 7.155], [7.948, 8.412, 7.788], [8.141, 2.042, 5.903], [8.332, 10.128, 11.611], [7.695, 2.627, 9.708], [7.969, 5.166, 12.125], [1.473, 5.033, 13.131], [4.761, 7.16, 11.598], [8.178, 8.204, 6.167], [6.917, 0.002, 10.943], [1.36, 10.481, 8.372], [1.685, 6.778, 5.973], [2.757, 1.767, 10.769], [1.707, 2.394, 13.106], [1.901, 7.656, 12.995], [8.206, 0.493, 6.457], [6.148, 6.028, 7.904], [8.341, 3.61, 12.325], [6.993, 0.261, 7.552], [9.518, 7.606, 14.451], [2.196, 9.012, 12.019], [1.627, 2.932, 8.501], [8.802, 3.104, 6.98], [9.92, 9.34, 9.824], [5.395, 8.51, 7.485], [6.852, 3.969, 9.406], [8.709, 2.922, 10.909], [6.44, 9.415, 9.816], [9.749, 0.4, 6.971], [2.838, 5.842, 6.627], [2.158, 3.079, 10.027], [7.826, 6.518, 11.228], [6.394, 7.169, 11.697], [6.639, 9.308, 8.22], [1.596, 1.596, 6.281], [0.814, 3.634, 12.598], [2.412, 4.269, 6.341], [3.944, 8.52, 11.814], [6.786, 1.39, 10.115], [9.667, 7.594, 5.978], [8.064, 9.692, 5.462], [3.213, 5.756, 9.753], [0.899, 9.18, 9.222], [7.376, 5.182, 8.472], [8.061, 6.134, 9.627], [9.762, 3.536, 13.121], [3.373, 4.15, 9.922], [4.624, 6.518, 24.727], [4.294, 8.268, 26.538], [3.145, 10.018, 26.112], [7.102, 4.768, 26.491], [0.835, 1.467, 22.701], [9.547, 8.271, 26.535], [7.145, 10.022, 24.532], [9.569, 9.463, 20.774], [0.481, 1.268, 25.005], [1.567, 1.378, 15.779], [5.738, 4.768, 25.013], [8.139, 4.124, 18.276], [3.148, 3.018, 26.109], [1.85, 4.774, 26.488], [1.689, 9.852, 20.209], [7.151, 6.512, 24.53], [0.615, 6.543, 16.502], [1.558, 9.969, 22.255], [4.621, 3.018, 24.719], [4.62, 10.021, 24.727], [9.872, 6.522, 24.722], [1.849, 1.268, 26.478], [9.546, 4.774, 26.538], [4.904, 9.897, 22.249], [0.649, 8.231, 22.805], [8.401, 6.519, 26.115], [5.736, 1.271, 25.016], [9.544, 1.264, 26.533], [8.4, 3.02, 26.12], [1.698, 7.946, 18.558], [1.896, 3.022, 24.525], [2.851, 2.508, 22.656], [5.794, 6.311, 21.88], [7.151, 3.019, 24.533], [3.257, 0.641, 22.309], [9.872, 3.022, 24.729], [3.102, 8.563, 22.418], [3.443, 4.583, 20.401], [9.866, 10.019, 24.717], [7.105, 8.268, 26.483], [0.912, 6.01, 18.755], [1.896, 10.016, 24.524], [1.9, 6.518, 24.525], [6.632, 2.988, 22.176], [10.399, 3.464, 21.603], [4.29, 1.273, 26.537], [3.368, 9.363, 18.901], [3.148, 6.518, 26.113], [4.4, 3.284, 21.643], [0.12, 9.099, 19.003], [2.034, 6.763, 22.461], [8.613, 8.392, 23.143], [0.684, 4.861, 22.837], [6.503, 2.132, 20.231], [0.487, 4.773, 25.01], [3.675, 3.553, 16.382], [1.853, 8.27, 26.482], [4.317, 0.784, 18.734], [9.997, 4.827, 20.081], [8.399, 10.018, 26.114], [7.102, 1.273, 26.492], [8.209, 5.777, 19.563], [5.816, 8.144, 22.81], [4.292, 4.764, 26.532], [0.485, 8.272, 25.007], [5.734, 8.27, 25.013], [8.602, 2.942, 22.068], [4.66, 9.406, 20.411], [6.014, 4.733, 23.012], [5.717, 1.294, 22.908], [2.901, 10.038, 17.033], [6.836, 6.71, 18.31], [6.998, 4.919, 20.832], [9.751, 7.178, 19.114], [3.827, 5.83, 22.07], [2.71, 5.017, 18.348], [8.599, 0.552, 14.645], [1.84, 6.059, 20.536], [6.002, 1.288, 18.766], [8.111, 8.884, 21.648], [6.84, 9.454, 15.774], [10.46, 7.972, 15.757], [3.921, 4.283, 17.601], [4.506, 3.615, 18.878], [0.35, 4.16, 17.644], [9.254, 1.999, 17.0], [9.586, 3.102, 18.186], [4.56, 6.554, 10.086], [0.574, 0.024, 17.694], [9.489, 8.62, 17.021], [1.96, 3.278, 21.017], [1.587, 0.115, 16.485], [4.887, 5.573, 17.345], [7.51, 7.381, 20.836], [1.099, 9.362, 15.495], [6.984, 10.42, 18.703], [6.09, 1.098, 14.649], [5.324, 6.672, 18.384], [6.387, 2.16, 17.387], [7.253, 0.142, 15.034], [10.006, 2.226, 19.632], [4.872, 6.237, 19.823], [7.025, 10.197, 21.536], [4.606, 7.954, 18.043]]}, "structure_after_r2SCAN": {"cell_angstrom": [10.5, 10.5, 32.0], "elements": "O Si Si O O Si Si O O Si O O O O O O Si Si O O O O O Si O O O O O Si O O Si Si Si O O O O O Si O Si O O Si O Si O O O O O O Si Si Si O Si O Si O O O O O Si Si Si O O O O O Hf O O O O O Hf O Hf O Hf O O O O Hf O O O O O Hf O Hf Hf O Hf O O Hf Hf O O O O Hf O O Hf O O Hf Hf O Hf Hf O Hf Hf O O O Hf O O O O Hf O Hf O O Hf Hf O O O O O O O O O O O O Tc Tc O Tc P O O O Tc O O O O P O O O O O P O P O O O O", "tags": "10001001011011011111001100001111101001110010110010011001110010110010011122221221212122121122222112222121121211221221121211111121211221122211111111111111111111111111111111111111", "positions_angstrom": [[0.943, 3.615, 10.96], [0.858, 0.258, 6.849], [0.683, 7.931, 6.501], [0.767, 7.976, 8.131], [7.066, 2.761, 12.974], [5.648, 7.048, 6.756], [1.409, 3.101, 6.914], [2.079, 6.214, 10.834], [6.904, 7.275, 5.703], [2.899, 1.515, 12.369], [0.418, 9.353, 12.27], [8.52, 2.298, 8.376], [4.353, 2.103, 12.894], [6.041, 0.269, 12.274], [2.857, 6.079, 8.221], [2.688, 10.457, 12.676], [2.368, 6.2, 12.449], [5.876, 1.646, 13.105], [8.984, 7.569, 11.627], [1.998, 8.955, 10.38], [10.346, 3.455, 6.656], [1.143, 9.414, 5.967], [3.996, 6.046, 12.614], [9.584, 9.073, 11.41], [4.306, 6.373, 6.1], [8.108, 4.556, 7.155], [7.948, 8.412, 7.788], [8.141, 2.042, 5.903], [8.361, 10.13, 11.613], [7.697, 2.629, 9.702], [7.988, 5.148, 12.156], [1.477, 5.039, 13.141], [4.785, 7.128, 11.611], [8.178, 8.204, 6.167], [6.937, -0.004, 10.952], [1.36, 10.481, 8.372], [1.685, 6.778, 5.973], [2.769, 1.765, 10.753], [1.749, 2.405, 13.098], [1.946, 7.668, 13.054], [8.206, 0.493, 6.457], [6.148, 6.028, 7.904], [8.362, 3.59, 12.339], [6.993, 0.261, 7.552], [9.902, 7.678, 14.409], [2.216, 9.02, 12.019], [1.627, 2.932, 8.501], [8.802, 3.104, 6.98], [9.932, 9.325, 9.849], [5.395, 8.51, 7.485], [6.852, 3.969, 9.406], [8.704, 2.918, 10.919], [6.468, 9.405, 9.832], [9.749, 0.4, 6.971], [2.838, 5.842, 6.627], [2.162, 3.075, 10.011], [7.832, 6.491, 11.24], [6.407, 7.147, 11.741], [6.639, 9.308, 8.22], [1.596, 1.596, 6.281], [0.837, 3.632, 12.588], [2.412, 4.269, 6.341], [3.946, 8.489, 11.844], [6.794, 1.397, 10.156], [9.667, 7.594, 5.978], [8.064, 9.692, 5.462], [3.215, 5.759, 9.743], [0.899, 9.18, 9.222], [7.376, 5.182, 8.472], [8.057, 6.126, 9.65], [9.793, 3.506, 13.125], [3.367, 4.16, 9.95], [5.317, 6.4, 24.58], [4.986, 8.15, 26.391], [3.838, 9.9, 25.966], [7.795, 4.65, 26.345], [1.522, 1.358, 22.542], [10.24, 8.153, 26.389], [7.838, 9.904, 24.386], [10.37, 9.469, 20.752], [1.174, 1.15, 24.859], [2.123, 1.444, 15.732], [6.431, 4.65, 24.867], [8.864, 4.184, 18.009], [3.841, 2.9, 25.963], [2.543, 4.656, 26.342], [2.416, 9.794, 20.052], [7.844, 6.394, 24.384], [1.229, 6.608, 16.288], [2.232, 9.867, 22.096], [5.314, 2.9, 24.572], [5.312, 9.903, 24.581], [10.565, 6.404, 24.576], [2.542, 1.15, 26.332], [10.239, 4.656, 26.392], [5.581, 9.787, 22.122], [1.338, 8.116, 22.665], [9.094, 6.401, 25.969], [6.429, 1.153, 24.87], [10.237, 1.146, 26.387], [9.092, 2.902, 25.974], [2.371, 7.938, 18.388], [2.589, 2.904, 24.379], [3.496, 2.406, 22.479], [6.492, 6.208, 21.757], [7.844, 2.901, 24.387], [3.939, 0.545, 22.181], [10.565, 2.904, 24.583], [3.774, 8.466, 22.269], [4.118, 4.49, 20.238], [10.558, 9.901, 24.57], [7.798, 8.15, 26.337], [1.634, 6.009, 18.588], [2.589, 9.898, 24.378], [2.593, 6.4, 24.379], [7.33, 2.876, 22.037], [11.071, 3.401, 21.383], [4.983, 1.155, 26.391], [4.096, 9.324, 18.741], [3.841, 6.4, 25.967], [5.056, 3.194, 21.487], [0.804, 9.074, 18.89], [2.743, 6.669, 22.317], [9.303, 8.306, 23.03], [1.373, 4.722, 22.68], [7.184, 1.982, 20.082], [1.18, 4.655, 24.864], [4.356, 3.567, 16.189], [2.545, 8.152, 26.336], [5.199, 0.655, 18.606], [10.68, 4.779, 19.909], [9.092, 9.9, 25.968], [7.795, 1.155, 26.346], [8.911, 5.737, 19.41], [6.457, 8.019, 22.692], [4.985, 4.646, 26.386], [1.178, 8.154, 24.861], [6.427, 8.152, 24.867], [9.292, 2.799, 21.864], [5.362, 9.303, 20.285], [6.706, 4.615, 22.86], [6.416, 1.193, 22.758], [3.461, 10.134, 16.997], [7.524, 6.719, 18.208], [7.724, 4.85, 20.672], [10.456, 7.16, 18.997], [4.522, 5.734, 21.922], [3.43, 5.05, 18.171], [8.373, 0.117, 14.774], [2.527, 5.993, 20.384], [6.908, 1.035, 18.642], [8.882, 8.814, 21.515], [6.496, 10.019, 16.606], [11.0, 8.019, 15.6], [4.607, 4.256, 17.428], [5.129, 3.536, 18.698], [1.101, 4.213, 17.453], [10.044, 2.121, 16.617], [10.3, 3.142, 17.885], [4.569, 6.542, 10.108], [1.118, 0.046, 17.606], [10.118, 8.636, 16.945], [2.618, 3.166, 20.815], [2.143, 0.165, 16.416], [5.654, 5.483, 17.227], [8.235, 7.321, 20.744], [1.657, 9.429, 15.411], [7.982, 10.236, 18.791], [6.002, 1.1, 14.704], [6.02, 6.6, 18.264], [7.384, 1.991, 17.334], [7.034, 0.204, 15.392], [10.619, 2.212, 19.318], [5.588, 6.137, 19.7], [7.73, 10.066, 21.475], [5.235, 7.836, 17.914]]}, "run_times": ["melt and quench of 2 cells with the learned potential PET-MAD, 64 runs (176 atoms): 3,109 to 8,227 s each on 4 vCPUs (AMD EPYC, Intel Xeon).", "r²SCAN relaxation, 126 runs (176 atoms): 161 to 2,006 s each on 16 vCPUs (AMD EPYC, Intel Xeon).", "HSE06 single point, 3 runs (176 atoms): 823 to 1,023 s each on 16 vCPUs (AMD EPYC)."]}